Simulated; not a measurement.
{"formula": "CaVRhO4", "space_group": "P2_1/c", "property": "random alloy", "of": {"alloy": "Ca(V1-xRhx)2O4", "x": 0.5}, "method": {"name": "r²SCAN+U (U = 1 eV on V) on a special quasirandom cell of 56 atoms, at 0 K and without the entropy of mixing; the gap is HSE06's without spin–orbit coupling, from that cell's highest filled level to its lowest empty one", "program": "The DFT code, and icet 4.0 for the arrangement", "known_error": "In our tests on seven magnetic oxides of Ti or V, HSE06's gap was 0.9 to 2.2 eV wider than the measured one."}, "notes": ["The gap is that of one small arrangement, whose outermost levels may lie on a few atoms, so it can differ in a larger cell.", "r²SCAN+U can choose the wrong magnetic order for an end member, or give one to a crystal that really has none.", "The distances are means over each shared site's 6 nearest atoms.", "V is spread evenly over 2 kinds of site, though real atoms may prefer one.", "The formation energy is relative to fcc Ca, fcc Rh, V's fitted energy and O₂'s fitted energy."], "structure": {"cell": {"a": 3.068, "b": 10.709, "c": 9.143, "beta": 90.12}, "sites": [["Ca", "4e", 0.2457, 0.1568, 0.2409], [{"V": 0.5, "Rh": 0.5}, "4e", 0.2476, 0.1147, 0.5606], [{"V": 0.5, "Rh": 0.5}, "4e", 0.252, 0.602, 0.585], ["O", "4e", 0.2386, 0.2147, 0.9714], ["O", "4e", 0.2509, 0.5733, 0.0838], ["O", "4e", 0.2546, 0.5261, 0.3819], ["O", "4e", 0.2557, 0.6656, 0.7975]], "relaxed_in": "r²SCAN+U", "starting_structure": "one between the relaxed CaV2O4 and CaRh2O4, both begun in the structure of CaV2O4, which is a measured one from the Crystallography Open Database"}, "values": {"band_gap_eV": 2.67, "mixing_energy_meV_per_atom": 4.3, "interaction_parameter_eV_per_shared_site": 0.06, "formation_energy_eV_per_atom": -2.274, "net_spin_moment_μB_per_atom": null, "mean_sizes_of_spin_moments_in_atomic_spheres_μB": {"V": 1.49}, "density_g_per_cm3": 5.7, "volume_Å3_per_atom": 10.73, "volume_above_vegards_law_percent": 0.2, "mean_nearest_neighbour_distances_Å": {"V–O": 2.04, "Rh–O": 2.06}}, "ground_state": {"method": "r²SCAN+U", "program": "dft", "energy_above_hull_meV_per_atom": 141}, "notes_on_the_results": {"notes": ["Among measured and predicted phases the hull is of Ca2V2O7 (P-1), Rh2O3 (Pbcn) and Rh, and lies 137 meV per atom below the end members in this structure, from which the mixing energy is taken.", "The cell's spins were started in the antiferromagnetic order that was found for CaV2O4, with its ions' orbitals filled as in the end members. No other start was tried, so a lower state may exist, and a real alloy's spins may be disordered. The mixing energy is taken from each end member's own lowest state, which for CaRh2O4 has no moments.", "The cell's net moment of 0.14 μB per atom doesn't count as a value, since it depends on how this one arrangement shares the atoms between the two directions of spin.", "The structure is the supercell's average, in CaV2O4's symmetry, and the atoms lie up to 0.08 Å from its sites. A learned potential took the relaxation's first steps, and DFT finished it."]}, "run_times": {"this_property": ["The learned potential PET-OMat, first guess at the structure, which DFT may not use (28 atoms): 9 s on 4 vCPUs (Intel Xeon).", "r²SCAN+U single point, 123 runs (spin-polarised): from 12 s (28 atoms, 32 k-points) to 2.2 min (28 atoms, 56 k-points, light settings) on 16 vCPUs (AMD EPYC), summing to 84 min.", "r²SCAN+U single point, 7 runs (28 atoms): from 11 s (56 k-points, light settings) to 5.2 min (128 k-points, spin-polarised) on 4 vCPUs, summing to 11 min.", "r²SCAN+U single point, 4 runs (spin-polarised): from 4 s (28 atoms, 40 k-points) to 5 s (56 atoms, 72 k-points) on one H100 GPU, summing to 19 s.", "r²SCAN+U search for the lowest filling of the orbitals, 4 runs (spin-polarised, light settings): from 99 s (56 atoms, 4 k-points) to 5.2 min (28 atoms, 10 k-points) on 4 vCPUs, summing to 14 min.", "r²SCAN+U relaxation, 15 runs (spin-polarised): from 25 s (28 atoms, 144 k-points, 2 steps) to 2.9 min (56 atoms, 45 k-points, 9 steps) on 16 vCPUs, summing to 23 min.", "r²SCAN+U relaxation, 2 runs (spin-polarised): 2.5 min (56 atoms, 16 k-points, 10 steps) and 3.4 min (28 atoms, 40 k-points, 9 steps) on 4 vCPUs.", "r²SCAN+U single point, 2 runs (28 atoms, 56 k-points, spin-polarised, light settings): 64 to 85 s each on 16 vCPUs (AMD EPYC).", "r²SCAN+U single point with band energies, 3 runs (56 atoms, 72 k-points, spin-polarised): from 70 s (bands at 19 k-points) to 2.2 min (bands at 69 k-points) on 16 vCPUs (AMD EPYC), summing to 5.0 min.", "The learned potential PET-MAD, first guess at the structure, which DFT may not use (56 atoms): 18 s on 4 vCPUs (AMD EPYC).", "r²SCAN single point, 4 runs: from 6 s (28 atoms, 120 k-points) to 35 s (56 atoms, 24 k-points, spin-polarised) on 16 vCPUs, summing to 95 s.", "r²SCAN relaxation, 3 runs (56 atoms): from 13 s (12 k-points, 2 steps) to 24 s (12 k-points, 6 steps) on 16 vCPUs, summing to 51 s.", "r²SCAN single point with band energies, 2 runs (28 atoms, 120 k-points): 6 s (bands at 11 k-points) and 11 s (bands at 74 k-points) on 16 vCPUs (AMD EPYC).", "The learned potential PET-OMat, relaxations of the shaken end members, with the choice of their supercell (56 atoms): 53 s on 4 vCPUs (AMD EPYC).", "icet and the learned potential PET-OMat, search for a special quasirandom structure, and its relaxation to start DFT from (56 atoms): 51 s on 4 vCPUs (AMD EPYC).", "r²SCAN+U relaxation, unconverged (56 atoms, 18 k-points, spin-polarised, 6 steps): 4.3 min on 16 vCPUs (Intel Xeon).", "r²SCAN+U relaxation (56 atoms, 18 k-points, spin-polarised, 4 steps): 2.6 min on 16 vCPUs (Intel Xeon).", "r²SCAN+U single point (56 atoms, 64 k-points, spin-polarised): 4.7 min on 16 vCPUs (Intel Xeon).", "r²SCAN+U single point with band energies, 2 runs (56 atoms, 64 k-points, spin-polarised): 3.7 min (bands at 94 k-points) and 9.4 min (bands at 67 k-points) on 16 vCPUs.", "HSE06 single point with band energies (56 atoms, 12 k-points, bands at 4 k-points, spin-polarised): 5.5 min on 32 vCPUs (Intel Xeon).", "Together these used 43 vCPU-hours and 19 s of an H100.", "Its runs, timed or not, include those on its pure end members."]}}